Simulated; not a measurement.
{"series": "Core levels after adsorption of H2 on bare silicides and aluminides", "what_changes": "the compound", "about": "These values are gathered from the members' own records, and the series may have further members that aren't given here. A pair of members is compared in the methods that have both. The methods disagree on it if two put it in opposite orders, each by more than any stated margin, and it's otherwise too close to tell if one is within that margin. Signs are counted likewise. A percentage is null where the mean size is within the margin. Agreement between methods doesn't show that they're right.", "quantities": [{"quantity": "shift from the substrate's own line, of a surface atom that the species has changed, in eV", "methods_and_checks": ["Plane-wave PAW DFT in VASP 6.6.1, as the difference of total energies with and without a core hole, corrected on a surface for the hole's periodic images. Each functional takes the same structure, which r²SCAN+rVV10 in our DFT code relaxed, mostly from a learned potential's proposal. Each element's binding energies are tied to one measured line, so the functionals' agreement on their size shows little, and it's their changes between members that test them. The runs have a frozen core, and on our test molecules r²SCAN's 2p shifts of Al, Si, P and S were on average 6 to 7% larger than all-electron PySCF's, by up to 0.6 eV, and some metals' were off by as large a share or more. A small shift whose initial- and final-state parts nearly cancel can be off by a larger one. A member with unlike atoms of an element gives the sort that its note names. Unless the quantity names an element, that atom can be of another element from one member to the next, as the one that binds comes first. Outside metals each face has its own zero, its vacuum level, so a change of binding energy between faces includes that of their potentials, and spectra wouldn't show it as it stands. Members can differ in their site and coverage, and their own records have the known errors."], "members": [{"member": "bare C54-TiSi₂(001)", "note": "2p3/2 of surface Ti bonded to 2 H and 8 Si; its sort is unchecked against measurements", "r²SCAN": 0.37, "RPBE": 0.35, "PBEsol": 0.35}, {"member": "bare RuAl(110)", "note": "3d5/2 of surface Ru bonded to 2 H, 6 Al and 4 Ru; its own record has a doubt; its sort is unchecked against measurements", "r²SCAN": 0.37, "RPBE": 0.34, "PBEsol": 0.31}], "agreement": {"margin": 0.1, "all methods": {"on_each_member's_sign": {"agree": 2, "disagree": 0}, "on_each_pair's_order": {"agree": 0, "disagree": 0, "too_close_to_tell": 1}}, "RPBE against r²SCAN": {"on_each_member's_sign": {"agree": 2, "disagree": 0}, "on_each_pair's_order": {"agree": 0, "disagree": 0, "too_close_to_tell": 1}, "mean_difference": -0.025, "mean_absolute_difference_as_percent_of_the_mean_size": 6.8, "mean_absolute_difference_in_changes_between_members_as_percent_of_their_mean_size": null}, "PBEsol against r²SCAN": {"on_each_member's_sign": {"agree": 2, "disagree": 0}, "on_each_pair's_order": {"agree": 0, "disagree": 0, "too_close_to_tell": 1}, "mean_difference": -0.04, "mean_absolute_difference_as_percent_of_the_mean_size": 10.8, "mean_absolute_difference_in_changes_between_members_as_percent_of_their_mean_size": null}}}]}